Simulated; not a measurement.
{"formula": "Ca2Pt4Ga3Sb", "space_group": "P-4m2", "property": "optical response and colour of a metal", "method": {"name": "r²SCAN", "program": "dft", "known_error": "In our tests on 21 metals, its reflectance near 633 nm missed the measured one by 4 percentage points in the median, but by 19 to 28 in copper, TiN and AuAl₂, and in an earlier test by 38 in VN."}, "notes": ["The spectrum is that of independent particles, without local fields or spin–orbit coupling. The free electrons' damping isn't calculated, but taken as 0.1 eV. The transitions between bands are smeared by 0.1 eV, and their lifetimes, which would smooth peaks and dips, are left out.", "A reflectance is a flat surface's at normal incidence, and the colour is that of its mirror reflection in daylight. They and ε are means over polarisations. The film is free-standing and has that mean ε, and the sunlight is AM1.5G. The sphere is far smaller than the wavelength, and a value for a range is a mean over photon energy.", "The lowest plasmon is taken as the first energy at which ε₁ rises through zero with an ε₂ under 2, or under 5 if that zero is sharp. The strongest peak of energy loss can lie far higher. Over 8 eV ε₁ often grazes zero, so the plasmon can be many eV wide, and another zero could have counted. Its energy hasn't been tested against measurement."], "structure": {"cell": {"a": 4.367, "c": 10.318}, "sites": [["Ca", "2g", 0, 0.5, 0.239], ["Pt", "1a", 0, 0, 0], ["Pt", "1b", 0.5, 0.5, 0], ["Pt", "2g", 0, 0.5, 0.6401], ["Ga", "1c", 0.5, 0.5, 0.5], ["Ga", "2g", 0, 0.5, 0.8779], ["Sb", "1d", 0, 0, 0.5]], "relaxed_in": "r²SCAN", "starting_structure": "a calculated one from the Alexandria database"}, "values": {"unscreened_plasma_energy_of_free_electrons_eV": 4.33, "least_unscreened_plasma_energy_over_polarisations_eV": 2.92, "polarisation_of_plasmon_and_onset": "across c", "lowest_plasmon_eV": 12.93, "interband_onset_eV": null, "reflectance_percent": {"450 nm": 55, "550 nm": 61, "633 nm": 68, "650 nm": 69}, "permittivity_at_633_nm": {"ε1": -12, "ε2": 16}, "interband_ε2": {"0.5 eV": 54, "0.75 eV": 44, "1 eV": 41, "1.25 eV": 35, "1.5 eV": 31, "2 eV": 15, "3 eV": 6.9, "5 eV": 6.8}, "plasmonic_quality_−ε1/ε2_at_633_nm": 0.77, "colour_CIELAB": {"L*": 83, "a*": 2, "b*": 6, "C*": 7}, "sunlight_absorbed_by_an_opaque_piece_percent": 35, "daylight_through_a_10_nm_film_percent": 31, "width_of_hyperbolic_range_eV": 0.0, "absorption_of_a_small_sphere_in_water_um2_per_um3": {"400 to 700 nm": 25, "700 to 1350 nm": 4.2}, "mean_interband_ε2_from_800_to_2500_nm": 40}, "ground_state": {"method": "r²SCAN", "program": "dft", "energy_above_hull_meV_per_atom": 57, "magnetic_order": "none"}, "notes_on_the_results": {"notes": ["The free electrons' plasma energy is 4.33 eV (4.9 across c and 2.9 along c). The plasmon is given for light polarised across c, where the crystal conducts best. That polarisation's ε₁ first rises through zero at 3.92 eV, but with an ε₂ of 5.7 that is too damped to count as a plasmon. The lowest zero that is sharp, or has little loss, is the plasmon at 12.93 eV.", "Up to 8 eV, the mean ε₂ of the transitions between bands has a local peak of 7.0 at 5.1 eV. For light polarised across c, the ε₂ of the transitions between bands is already over 1 at 0.3 eV, the lowest energy that is looked at, so no onset is given. A clear window, in which it stays under 1 just above the plasmon, is looked for only where the plasmon lies under 5 eV.", "At 633 nm, depending on the polarisation, it reflects 68% across c and 70% along c, a contrast of 3 points by the unrounded values.", "The absorption of a small sphere of it in water has no strong, clear peak between 0.5 and 5 eV, but rises to 53 μm² per μm³ by 5 eV. The sphere's plasmon needs ε₁ near −3.5 and a small ε₂.", "From 0.36 eV to 1.31 eV, ε₁ is negative for one polarisation and positive for another, and that is the widest of several such stretches. But to count as hyperbolic it has to be larger in size than ε₂ in both, and no such range is 0.05 eV wide. Within that stretch it comes nearest at 0.72 eV, where ε is −28 + 46i across c and 27 + 49i along c."]}, "run_times": {"this_property": ["r²SCAN single point with independent-particle optics (10 atoms, 294 k-points, 147-point k-mesh for the optics, 164 bands, k·p interpolation between the k-points): 2.4 min on 4 vCPUs (AMD EPYC)."]}}